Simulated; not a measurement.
{"formula": "Ca3Rh", "space_group": "Cmcm", "property": "one free layer's structure and bands, and the energy to peel it off the crystal", "method": {"name": "r²SCAN+rVV10", "program": "dft", "known_error": "In our tests its exfoliation energies lay within the wide scatter of measurements for three crystals and 35% under the one measurement for a fourth, and of gapless layers only graphene has been compared, whose work function it put 0.3 eV too low."}, "notes": ["The layer's values leave out spin–orbit coupling.", "The layer was relaxed with about 14 Å of vacuum between its images, keeping its symmetry, and wasn't tested for distortions or unstable vibrations. Its cell is converged to about 0.3% by its stress, with any steps made between relaxations in fixed cells.", "The space group and the ground state are the bulk crystal's, as are the sizes of the errors in the later notes, though their warnings about the method hold for the layer too."], "caution": "Some of these results are doubtful; see the notes after them.", "structure": {"free_layer": {"layer_group_in_its_standard_setting": "pmmn", "cell": {"a": 4.031, "b": 9.431, "gamma": 90.0}, "columns": ["element", "x", "y", "height_Å"], "atoms": [["Ca", 0.75, 0.25, -2.035], ["Ca", 0.25, 0.5717, -1.219], ["Ca", 0.25, 0.9283, -1.219], ["Ca", 0.75, 0.0717, 1.219], ["Ca", 0.75, 0.4283, 1.219], ["Ca", 0.25, 0.75, 2.035], ["Rh", 0.25, 0.25, -0.139], ["Rh", 0.75, 0.75, 0.139]], "relaxed_in": "r²SCAN+rVV10"}, "bulk_crystal": {"cell": {"a": 4.034, "b": 12.504, "c": 9.378}, "sites": [["Ca", "4c", 0, 0.083, 0.25], ["Ca", "8f", 0, 0.3496, 0.069], ["Rh", "4c", 0, 0.7452, 0.25]], "relaxed_in": "r²SCAN+rVV10", "starting_structure": "a calculated one from the Alexandria database"}}, "values": {"exfoliation_energy_meV_per_Å2": 58.3, "exfoliation_energy_meV_per_atom": 276, "layer_band_gap_eV": 0.0, "layer_states_at_fermi_level_per_eV_per_atom": 0.54, "layer_work_function_eV": 2.78, "layer_magnetic_order": "none", "layer_thickness_between_outermost_nuclei_Å": 4.07, "layer_strain_when_freed_percent": {"least": -0.1, "greatest": 0.6}, "layer_spacing_in_the_crystal_Å": 6.25, "shortest_contact_between_layers_Å": 3.93}, "ground_state": {"method": "r²SCAN+rVV10", "program": "dft", "energy_above_hull_meV_per_atom": 12, "magnetic_order": "none"}, "notes_on_the_results": {"notes": ["The shortest contact between the crystal's layers is Ca–Ca, which may be partly a chemical bond, unlike those in the van der Waals crystals of our tests.", "The remaining notes are on the crystal's structure and ground state.", "The crystal lies 12 meV per atom above another structure of this formula, one built by analogy with a form of Eu₃Rh, in space group Pnma."]}, "run_times": {"this_property": ["r²SCAN+rVV10 single point, 13 runs (8 atoms): from 19 s (924 k-points) to 44 s (84 k-points, spin-polarised, cell with vacuum) on 16 vCPUs (AMD EPYC), summing to 6.8 min.", "r²SCAN+rVV10 single point, 2 runs (8 atoms, 84 k-points, cell with vacuum): 23 to 31 s each on 4 vCPUs (AMD EPYC).", "r²SCAN+rVV10 relaxation in a fixed cell, 4 runs (8 atoms, 84 k-points, cell with vacuum): from 15 s to 22 s (both of those: 4 steps) on 16 vCPUs (AMD EPYC), summing to 68 s.", "r²SCAN+rVV10 single point with band energies (8 atoms, 84 k-points, bands at 100 k-points, cell with vacuum): 20 s on 16 vCPUs (AMD EPYC).", "Together these used 2.3 vCPU-hours."]}}